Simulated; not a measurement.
{"title": "Ligand swap with a co-reactant, on α-cristobalite SiO₂(101) with 4.9 single silanols per nm²: first WF₆ binds at O–H and loses F as HF; and in this step AlHMe₂ monomer swaps H for the grafted group's F", "sort": "ligand swap with a co-reactant", "process": "Steps of this sort occur in a co-reactant's half-cycle of atomic layer deposition. These molecules and this surface are one of many combinations that were calculated for comparison, and need not be a working process.", "equation": "O–WF₅* + AlHMe₂ → O–WHF₄* + AlMe₂F", "notation": "A star marks what is bound to the surface. The atoms before a grafted atom count the surface's hydrogens that its ligands have taken, and it may be bonded to more. Me is methyl. AlHMe₂ arrives as a monomer. Such compounds can form dimers or chains, and the energies leave out what it takes to part those.", "surface": "α-cristobalite SiO₂(101) with 4.9 single silanols per nm², carrying the product of O–H* + WF₆ → O–WF₅* + HF. Its W atom is bonded to one O of the face's own", "molecules": ["WF₆, tungsten hexafluoride", "AlHMe₂, hydridodimethylaluminium (DMAH)"], "series": [{"series": "on α-cristobalite SiO₂(101) with 4.9 single silanols per nm²: first MF₆ binds at O–H and loses F as HF; and in this step AlHMe₂ monomer swaps H for the grafted group's F", "what_changes": "the central atom M", "here": "W"}, {"series": "on α-cristobalite SiO₂(101) with 4.9 single silanols per nm²: first WF₆ binds at O–H and loses F as HF; and in this step a molecule swaps H for the grafted group's F", "what_changes": "the molecule", "here": "AlHMe₂ monomer"}], "method": {"slab": "The slab was cut from the bulk crystal, with two sheets of tetrahedra. Its lowest layers are held at the bulk's places, and their cut bonds are capped with H. Its top was annealed with the learned potential PET-MAD-S 1.6, and r²SCAN+rVV10 then chose among several forms. The cell has r²SCAN+rVV10's own lattice constants. For this record DFT relaxed all but the 40 held atoms of the slab's 117 (WSi₃₂H₁₅O₆₄F₅), in a periodic cell of 12.86 by 12.86 Å at 99° (1.63 nm²) that is 25 Å high.", "dft": "Plane-wave PAW DFT in our DFT code, with a cutoff of 570 eV (around which the plane waves fade out), the Γ point alone, Gaussian smearing of 0.01 eV and a dipole correction. Each gas is one molecule in a box, at the same cutoff. Structures were converged on r²SCAN+rVV10's own forces, to 0.03 eV/Å unless a doubt says otherwise, by our optimiser, in which a learned potential only chooses the next point. Each energy is then a single point with a search for lower electronic states, magnetic ones included. The values in HSE06-D3(BJ), rev-vdW-DF2, RPBE and ωB97M-V are such single points on r²SCAN+rVV10's structures, and not those methods' own minima or saddles. RPBE has no dispersion term, so can put a state that dispersion binds, as it does a large adsorbed molecule, far too high.", "search": "Paths were searched with the potential PET-MAD (PET-MAD-S 1.6, learned from r²SCAN without spin), with D3(BJ) added. From 4 choices of reacting atoms it relaxed 224 poses with the bonds half made, tried to climb from 37 of them to saddles, and drove the bonds from 20 other starts, and found 15 paths, repeats included. A second learned potential made 184 further searches for saddles and relaxed 200 poses of the adsorbed gas. The path that is given began as the second potential's proposal. 7 of the lowest paths were then tried in DFT. The record gives one that runs downhill from the gas if there is one, and otherwise the lowest, preferring those without side reactions. Each saddle has a negative curvature in DFT, and was followed down on both sides. A lower path, or another reaction altogether, may exist. Any barrier between the gas and the path's start wasn't searched for in DFT.", "zero_point_terms": "They are harmonic, from the vibrations of 17 atoms at and around the reacting bonds, with all the others held. Each is for r²SCAN+rVV10's own states, and needn't suit a method whose value is between others.", "warnings": "The optimiser's points go through the program's interface for dynamics, which can warn of a trajectory's energy whenever the search jumps to an unrelated structure. A real change of electronic state at a given structure shows against its single point, and is then listed as a doubt."}, "known_errors": ["This sort of step hasn't been checked against measurements. Where 17 of our saddles' energies from the gas were set against experiments, mostly for small molecules on silicon and metals, r²SCAN+rVV10 was off by 0.38 eV on average (70% of their mean size), and too low in 16. On the same structures the error was 0.30 eV (55%) in rev-vdW-DF2, 0.28 eV (51%) in RPBE.", "In 97 random steps of this kind, searched with one potential, a second search with twice the tries found a path more than 0.1 eV lower, or one with no barrier, in 16, where barriers averaged 0.9 eV. Three slower ones hadn't ended, and neither search can find a mechanism that wasn't among its routes.", "On our structures, mostly of non-metals, VASP's single points repeated 133 of r²SCAN+rVV10's barriers to 0.008 eV on average (1% of their mean size), and 159 reaction energies to 0.012 eV (1%). A finer k-mesh moved such values by under 0.01 eV on average (under 1%), and by 0.17 eV at most.", "Energies are electronic ones, extrapolated to no smearing, with no zero-point, thermal or entropy terms and no spin–orbit coupling. They hold for this slab and coverage, and the slab's size wasn't varied for this case."], "reacting_bonds": {"site_and_mechanism": "through a ring of four atoms", "bonds_to_form": ["W112–H119", "Al118–F114"], "bonds_to_break": ["H119–Al118"], "bonds_free_to_break_or_stay": ["W112–F114"]}, "outcome": "One saddle was found on the path. The path's largest rise is from the path's end to the products apart.", "values": [{"quantity": "barrier", "definition": "The energy of the saddle less that of the adsorbed complex. The path itself starts 0.28 eV above the latter, and no barrier between those two was calculated.", "eV": {"r²SCAN+rVV10": 0.6, "HSE06-D3(BJ)": 0.67, "rev-vdW-DF2": 0.63, "RPBE": 0.82, "ωB97M-V": 0.66}, "agreement": "The slab's 4 methods with dispersion span 0.07 eV, or 12% of r²SCAN+rVV10's value.", "zero_point_term_to_add_eV": {"r²SCAN+rVV10": 0.0}}, {"quantity": "saddle's energy from the gas", "definition": "The energy of the saddle less that of the reactants apart. It's negative where the saddle lies below the gas's level.", "eV": {"r²SCAN+rVV10": -0.79, "HSE06-D3(BJ)": -0.76, "rev-vdW-DF2": -0.58, "RPBE": 0.31, "ωB97M-V": -0.65}, "agreement": "The slab's 4 methods with dispersion agree on the sign, and span 0.21 eV, or 27% of r²SCAN+rVV10's value. RPBE, without dispersion, has the opposite sign to r²SCAN+rVV10.", "zero_point_term_to_add_eV": {"r²SCAN+rVV10": 0.08}}, {"quantity": "reverse barrier", "definition": "The energy of the saddle less that of the path's end.", "eV": {"r²SCAN+rVV10": 1.14, "HSE06-D3(BJ)": 1.17, "rev-vdW-DF2": 1.04, "RPBE": 1.03, "ωB97M-V": 1.38}, "agreement": "The slab's 4 methods with dispersion span 0.34 eV, or 30% of r²SCAN+rVV10's value.", "zero_point_term_to_add_eV": {"r²SCAN+rVV10": -0.06}}, {"quantity": "largest rise", "definition": "Each method's own largest rise from one state to a later one, between the reactants and the products, among the states that it calculated. In r²SCAN+rVV10 it's from the path's end to the products apart.", "eV": {"r²SCAN+rVV10": 1.65, "HSE06-D3(BJ)": 1.52, "rev-vdW-DF2": 1.32, "RPBE": 0.82, "ωB97M-V": 1.59}, "agreement": "The slab's 4 methods with dispersion span 0.33 eV, or 20% of r²SCAN+rVV10's value.", "zero_point_term_to_add_eV": {"r²SCAN+rVV10": -0.1}}, {"quantity": "adsorption energy", "definition": "The energy of the adsorbed complex less that of the reactants apart. It's negative where the gas binds, before it reacts. Only places near the reacting sites were searched.", "eV": {"r²SCAN+rVV10": -1.39, "HSE06-D3(BJ)": -1.42, "rev-vdW-DF2": -1.2, "RPBE": -0.51, "ωB97M-V": -1.31}, "agreement": "The slab's 4 methods with dispersion agree on the sign, and span 0.22 eV, or 16% of r²SCAN+rVV10's value. RPBE, without dispersion, has the same sign as r²SCAN+rVV10.", "zero_point_term_to_add_eV": {"r²SCAN+rVV10": 0.08}}, {"quantity": "reaction energy", "definition": "The energy of the products apart less that of the reactants apart. It's negative where the step releases energy. The surface after was relaxed from this path's end, and may not be in its lowest form.", "eV": {"r²SCAN+rVV10": -0.28, "HSE06-D3(BJ)": -0.41, "rev-vdW-DF2": -0.3, "RPBE": -0.3, "ωB97M-V": -0.44}, "agreement": "The slab's 4 methods with dispersion agree on the sign, and span 0.16 eV, or 57% of r²SCAN+rVV10's value. RPBE, without dispersion, has the same sign as r²SCAN+rVV10.", "zero_point_term_to_add_eV": {"r²SCAN+rVV10": 0.05}}, {"quantity": "reaction energy to the lowest product found", "definition": "The same equation's energy, to the lowest product of a separate search over sites and conformers, which a learned potential proposed and DFT relaxed. No path to that product was calculated. This case's series take this value. Its route or site, before it relaxed: through a ring of four atoms. In it W112 is bonded to H119, F113, O105, F116, F117, F115 and O97; H119 is bonded to W112. It's the lower of the two in r²SCAN+rVV10, but in HSE06-D3(BJ) and RPBE the product of the plain reaction energy lies lower.", "eV": {"r²SCAN+rVV10": -0.42, "HSE06-D3(BJ)": -0.36, "rev-vdW-DF2": -0.3, "RPBE": 0.14, "ωB97M-V": -0.57}, "agreement": "The slab's 4 methods with dispersion agree on the sign, and span 0.27 eV, or 64% of r²SCAN+rVV10's value. RPBE, without dispersion, has the opposite sign to r²SCAN+rVV10."}, {"quantity": "reaction energy before anything leaves", "definition": "The energy of the path's end less that of the reactants apart.", "eV": {"r²SCAN+rVV10": -1.93, "HSE06-D3(BJ)": -1.93, "rev-vdW-DF2": -1.62, "RPBE": -0.72, "ωB97M-V": -2.03}, "agreement": "The slab's 4 methods with dispersion agree on the sign, and span 0.41 eV, or 21% of r²SCAN+rVV10's value. RPBE, without dispersion, has the same sign as r²SCAN+rVV10.", "zero_point_term_to_add_eV": {"r²SCAN+rVV10": 0.15}}, {"quantity": "desorption energy of what leaves", "definition": "The energy of the products apart less that of the path's end. It includes the surface's relaxation afterwards, and no barrier to it was searched for.", "eV": {"r²SCAN+rVV10": 1.65, "HSE06-D3(BJ)": 1.52, "rev-vdW-DF2": 1.32, "RPBE": 0.42, "ωB97M-V": 1.59}, "agreement": "The slab's 4 methods with dispersion agree on the sign, and span 0.33 eV, or 20% of r²SCAN+rVV10's value. RPBE, without dispersion, has the same sign as r²SCAN+rVV10.", "zero_point_term_to_add_eV": {"r²SCAN+rVV10": -0.1}}], "rate_constants": {"about": "log₁₀ of rates in s⁻¹ over one saddle at one site, by harmonic transition-state theory. Each takes its method's energies, and r²SCAN+rVV10's quantum vibrations of the atoms that the zero-point terms cover, with those under 50 cm⁻¹ raised to that. The spread is that of the methods with dispersion. It isn't the whole error, since tunnelling, other paths, anharmonic motion and the other atoms' entropy are left out. None is given where a barrier is too low for the theory, or from a molecule that the method binds by under 3kT. They haven't been checked against measurements, and aren't rates of growth or etching.", "tables": [{"of": "From the gas over the saddle. It's for a free site and an ideal gas at 1 Torr, and holds while adsorbed molecules mostly desorb again. None is given where they would mostly fill the site. The products lie above this saddle, so the whole step can be far slower.", "rates": [{"celsius": 200, "log10_per_second": {"r²SCAN+rVV10": null, "HSE06-D3(BJ)": null, "rev-vdW-DF2": 4.2, "RPBE": -5.2, "ωB97M-V": null}}, {"celsius": 300, "log10_per_second": {"r²SCAN+rVV10": null, "HSE06-D3(BJ)": null, "rev-vdW-DF2": 3.3, "RPBE": -4.5, "ωB97M-V": 4.0}}, {"celsius": 400, "log10_per_second": {"r²SCAN+rVV10": 4.4, "HSE06-D3(BJ)": 4.1, "rev-vdW-DF2": 2.7, "RPBE": -3.9, "ωB97M-V": 3.3}, "spread_in_decades": 1.7}]}, {"of": "From the adsorbed complex over the saddle. The molecule can desorb instead, so this doesn't rank gases by how readily they react. The products lie above this saddle, so the whole step can be far slower.", "rates": [{"celsius": 100, "log10_per_second": {"r²SCAN+rVV10": 4.0, "HSE06-D3(BJ)": 3.1, "rev-vdW-DF2": 3.6, "RPBE": 1.0, "ωB97M-V": 3.2}, "spread_in_decades": 0.9}, {"celsius": 200, "log10_per_second": {"r²SCAN+rVV10": 5.7, "HSE06-D3(BJ)": 5.0, "rev-vdW-DF2": 5.4, "RPBE": 3.3, "ωB97M-V": 5.1}, "spread_in_decades": 0.7}, {"celsius": 300, "log10_per_second": {"r²SCAN+rVV10": 6.8, "HSE06-D3(BJ)": 6.2, "rev-vdW-DF2": 6.6, "RPBE": 4.9, "ωB97M-V": 6.3}, "spread_in_decades": 0.6}, {"celsius": 400, "log10_per_second": {"r²SCAN+rVV10": 7.6, "HSE06-D3(BJ)": 7.1, "rev-vdW-DF2": 7.4, "RPBE": 5.9, "ωB97M-V": 7.1}, "spread_in_decades": 0.5}]}, {"of": "Backwards from the path's end over the saddle. The molecule can desorb instead, so this doesn't rank gases by how readily they react.", "rates": [{"celsius": 100, "log10_per_second": {"r²SCAN+rVV10": -2.0, "HSE06-D3(BJ)": -2.4, "rev-vdW-DF2": -0.7, "RPBE": -0.6, "ωB97M-V": -5.3}, "spread_in_decades": 4.6}, {"celsius": 200, "log10_per_second": {"r²SCAN+rVV10": 1.1, "HSE06-D3(BJ)": 0.7, "rev-vdW-DF2": 2.1, "RPBE": 2.2, "ωB97M-V": -1.5}, "spread_in_decades": 3.6}, {"celsius": 300, "log10_per_second": {"r²SCAN+rVV10": 3.1, "HSE06-D3(BJ)": 2.8, "rev-vdW-DF2": 4.0, "RPBE": 4.0, "ωB97M-V": 1.0}, "spread_in_decades": 3.0}, {"celsius": 400, "log10_per_second": {"r²SCAN+rVV10": 4.5, "HSE06-D3(BJ)": 4.3, "rev-vdW-DF2": 5.3, "RPBE": 5.3, "ωB97M-V": 2.7}, "spread_in_decades": 2.6}]}]}, "states": {"about": "All of these are r²SCAN+rVV10's, unless a key names another method. An atom's number is its place in the cell, and a bonded neighbour is any atom within about 1.3 times the sum of the covalent radii, which at a saddle can be a mere contact. Energies count from the surface before the step, with any arriving gas far away. An imaginary wavenumber is from DFT's curvature along a direction that the optimiser's model gave, so its size is a lower limit. Stiff vibrations are the harmonic ones above 1300 cm⁻¹, of the atoms around the reacting bonds alone. A slab's gap and edges are those of the whole thin slab at its k-points, surface states and underside included, so they aren't the material's own. Where a molecule has no bound empty level, its LUMO is a state of its box. The dipole is the whole cell's, and is positive where its positive end is on top.", "in_order": [{"state": "the surface before the step", "is": "a minimum", "lengths_Å": {"W112–F114": 1.84}, "bonded_neighbours_Å": {"W112": "O105 1.83, F116 1.84, F114 1.84, F113 1.85, F117 1.86, F115 1.87", "F114": "W112 1.84"}, "bader_charges_e": {"W112": 3.46, "F114": -0.59}, "gap_eV": {"r²SCAN+rVV10": 3.39, "HSE06-D3(BJ)": 4.57}, "band_edges_from_the_vacuum_eV": {"r²SCAN+rVV10": {"highest_filled": -8.51, "lowest_empty": -5.12}, "HSE06-D3(BJ)": {"highest_filled": -9.4, "lowest_empty": -4.84}}, "dipole_e_Å": -0.3}, {"state": "the arriving gas", "is": "a molecule of AlC₂H₇", "lengths_Å": {"H119–Al118": 1.59}, "bonded_neighbours_Å": {"Al118": "H119 1.59, C124 1.95, C120 1.95", "H119": "Al118 1.59"}, "bader_charges_e": {"Al118": 2.32, "H119": -0.77}, "homo_lumo_gap_eV": {"r²SCAN+rVV10": 5.52, "HSE06-D3(BJ)": 6.16}}, {"state": "the adsorbed complex", "is": "a minimum off the path, the lowest that was found with the gas whole, which may lie at another site", "energy_eV": -1.39, "lengths_Å": {"H119–Al118": 1.64, "Al118–O106": 1.96, "Al118–Si82": 3.19}, "bonded_neighbours_Å": {"Si82": "O86 1.60, O80 1.60, O58 1.61, O106 1.67", "O106": "H109 0.97, Si82 1.67, Al118 1.96", "Al118": "H119 1.64, C120 1.95, C124 1.97, O106 1.96", "H119": "Al118 1.64"}, "bader_charges_e": {"Si82": 3.36, "O106": -1.54, "Al118": 2.4, "H119": -0.75, "sum over the atoms from the gas": 0.1}, "gap_eV": {"r²SCAN+rVV10": 1.6, "HSE06-D3(BJ)": 2.5}, "dipole_e_Å": -0.34, "other_bonds_since_the_reactants": "O106–Al118 formed"}, {"state": "the path's start", "is": "a minimum", "energy_eV": -1.11, "lengths_Å": {"W112–H119": 3.59, "Al118–F114": 3.18, "H119–Al118": 1.63, "W112–F114": 1.83}, "other_bonds_since_the_reactants": "O107–Al118 formed"}, {"state": "the saddle", "is": "a saddle", "energy_eV": -0.79, "lengths_Å": {"W112–H119": 2.44, "Al118–F114": 2.64, "H119–Al118": 1.68, "W112–F114": 1.86}, "angles_deg": {"Al118–H119–W112": 124, "F114–W112–H119": 65, "H119–Al118–F114": 61, "W112–F114–Al118": 107}, "imaginary_wavenumber_per_cm": 160, "bonded_neighbours_Å": {"W112": "O105 1.84, F116 1.85, F113 1.85, F115 1.85, F114 1.86, F117 1.92", "F114": "W112 1.86", "Al118": "H119 1.68, C120 1.95, C124 1.96, O107 1.99", "H119": "Al118 1.68"}, "bader_charges_e": {"W112": 3.41, "F114": -0.63, "Al118": 2.39, "H119": -0.69}, "gap_eV": {"r²SCAN+rVV10": 2.06, "HSE06-D3(BJ)": 2.95}, "dipole_e_Å": -0.52, "other_bonds_since_the_reactants": "O107–Al118 formed"}, {"state": "the path's end", "is": "a minimum", "energy_eV": -1.93, "lengths_Å": {"W112–H119": 1.68, "Al118–F114": 1.77, "H119–Al118": 3.14, "W112–F114": 2.19}, "bonded_neighbours_Å": {"W112": "H119 1.68, O105 1.84, F113 1.84, F115 1.86, F117 1.87, F116 2.01, F114 2.19", "F114": "Al118 1.77, W112 2.19", "Al118": "F114 1.77, C120 1.94, C124 1.94, O107 1.97", "H119": "W112 1.68"}, "bader_charges_e": {"W112": 3.16, "F114": -0.83, "Al118": 2.46, "H119": -0.22}, "gap_eV": {"r²SCAN+rVV10": 2.74, "HSE06-D3(BJ)": 3.76}, "dipole_e_Å": -0.57, "other_bonds_since_the_reactants": "O107–Al118 formed"}, {"state": "the surface after the step", "is": "a minimum", "lengths_Å": {"W112–H119": 1.7}, "stiff_vibrations_per_cm": [2049], "bonded_neighbours_Å": {"W112": "H119 1.70, O105 1.81, F115 1.83, F113 1.85, F117 1.88, F116 1.92", "H119": "W112 1.70"}, "bader_charges_e": {"W112": 3.16, "H119": -0.27}, "gap_eV": {"r²SCAN+rVV10": 3.2, "HSE06-D3(BJ)": 4.47}, "band_edges_from_the_vacuum_eV": {"r²SCAN+rVV10": {"highest_filled": -8.32, "lowest_empty": -5.12}, "HSE06-D3(BJ)": {"highest_filled": -9.25, "lowest_empty": -4.79}}, "dipole_e_Å": -0.26}, {"state": "the leaving gas", "is": "a molecule of AlC₂H₆F", "lengths_Å": {"Al118–F114": 1.66}, "bonded_neighbours_Å": {"F114": "Al118 1.66", "Al118": "F114 1.66, C124 1.94, C120 1.94"}, "bader_charges_e": {"F114": -0.89, "Al118": 2.41}, "homo_lumo_gap_eV": {"r²SCAN+rVV10": 6.15, "HSE06-D3(BJ)": 6.68}}]}, "structures": {"about": "Positions in Å of the reacting groups and the atoms that hold them, with the vacuum along +z. The slab is periodic in its plane, so two bonded atoms may be printed a cell apart. The minima and saddles are r²SCAN+rVV10's.", "the path's start": "O105 4.98 11.77 14.33; O107 8.67 8.29 14.20; W112 4.36 12.02 16.04; F113 3.57 12.45 17.65; F114 5.81 11.34 16.91; F115 5.07 13.72 16.05; F116 3.51 10.39 16.07; F117 2.76 12.75 15.28; Al118 7.90 9.23 15.76; H119 6.34 9.11 15.34; C120 8.42 8.08 17.25; H121 9.49 8.12 17.47; H122 8.16 7.03 17.08; H123 7.90 8.37 18.17; C124 8.65 11.02 15.48; H125 8.27 11.55 14.60; H126 8.43 11.66 16.34; H127 9.74 11.00 15.39", "the saddle": "O105 5.10 11.74 14.28; O107 8.48 8.49 14.24; W112 4.55 11.43 16.01; F113 3.62 11.38 17.61; F114 6.04 11.10 17.08; F115 4.93 13.21 16.37; F116 3.71 9.83 15.65; F117 2.89 12.20 15.41; Al118 7.68 9.57 15.70; H119 6.08 9.73 15.18; C120 7.80 8.31 17.17; H121 8.84 8.11 17.44; H122 7.34 7.35 16.93; H123 7.31 8.68 18.07; C124 8.64 11.25 15.41; H125 8.37 11.76 14.48; H126 8.43 11.95 16.23; H127 9.72 11.09 15.39", "the path's end": "O105 5.01 11.84 14.32; O107 8.63 8.64 14.32; W112 4.98 10.83 15.85; F113 5.24 9.56 17.17; F114 7.16 10.72 15.69; F115 5.73 12.15 16.93; F116 3.59 9.62 15.06; F117 3.32 11.44 16.45; Al118 8.56 9.67 15.99; H119 5.63 9.64 14.86; C120 8.11 8.24 17.22; H121 8.94 7.55 17.36; H122 7.24 7.66 16.89; H123 7.85 8.62 18.21; C124 10.11 10.84 15.95; H125 10.01 11.63 15.21; H126 10.25 11.32 16.92; H127 11.04 10.30 15.73"}, "run_times": ["search for the lowest product with the learned potential PET-MAD and D3(BJ), 2 runs (119 to 127 atoms): 356 to 381 s each on 16 vCPUs (Intel Xeon).", "first guesses at the step's saddles with the learned potential PET-MAD and D3(BJ), 2 runs (119 to 127 atoms): 265 to 496 s each on 16 vCPUs (AMD EPYC, Intel Xeon).", "relaxations with a learned potential, and not DFT, 3 runs (117 to 127 atoms): 22 to 53 s each on one shared H100.", "checks of the proposed structures with the learned potential PET-MAD and D3(BJ), 3 runs (119 to 127 atoms): 38 to 490 s each on 8 vCPUs (AMD EPYC, Intel Xeon).", "r²SCAN+rVV10 relaxation in our DFT code, with the learned potential PET-MAD choosing the steps, 16 runs (112 to 127 atoms): 35 to 263 s each on 16 vCPUs (AMD EPYC, Intel Xeon).", "r²SCAN+rVV10 single point in our DFT code, with a search for lower electronic states, 19 runs (112 to 127 atoms): 46 to 361 s each on 16 vCPUs (AMD EPYC, AMD EPYC 9755, Intel Xeon).", "r²SCAN+rVV10 relaxation of a molecule in our DFT code, with the learned potential PET-MAD choosing the steps, 3 runs (7 to 10 atoms): 19 to 58 s each on 8 vCPUs (AMD EPYC).", "r²SCAN+rVV10 single point of a molecule in our DFT code, with a search for lower electronic states, 3 runs (7 to 10 atoms): 31 to 96 s each on 8 vCPUs (AMD EPYC, Intel Xeon).", "search for the step's paths with the learned potential PET-MAD and D3(BJ) (127 atoms): 7,643 s on 16 vCPUs (AMD EPYC).", "searches for saddles and their ends with a learned potential, and not DFT, 3 runs (127 atoms): 30 to 210 s each on one shared H100.", "turning groups about their bonds, with no energies: 4 s on 4 vCPUs (AMD EPYC).", "r²SCAN+rVV10 search for saddles and their ends in our DFT code, with the learned potential PET-MAD choosing the steps (127 atoms): 6,036 s on 16 vCPUs (AMD EPYC).", "rev-vdW-DF2 single point in our DFT code, with a search for lower electronic states, 2 runs (117 atoms): 52 to 54 s each on 16 vCPUs (AMD EPYC).", "RPBE single point in our DFT code, with a search for lower electronic states, 2 runs (117 atoms): 41 to 59 s each on 16 vCPUs (AMD EPYC).", "HSE06-D3(BJ) single point in our DFT code, with a search for lower electronic states (117 atoms): 17 s on one H100.", "ωB97M-V single point in our DFT code, with a search for lower electronic states (117 atoms): 33 s on one H100.", "rev-vdW-DF2 single point of a molecule in our DFT code, with a search for lower electronic states, 2 runs (10 atoms): 35 to 67 s each on 8 vCPUs (Intel Xeon).", "RPBE single point of a molecule in our DFT code, with a search for lower electronic states, 2 runs (10 atoms): 18 to 46 s each on 8 vCPUs (AMD EPYC).", "HSE06-D3(BJ) single point of a molecule in our DFT code, with a search for lower electronic states, 2 runs (10 atoms): 38 to 84 s each on 8 vCPUs (AMD EPYC, Intel Xeon).", "ωB97M-V single point of a molecule in our DFT code, with a search for lower electronic states, 2 runs (10 atoms): 94 to 205 s each on 8 vCPUs (AMD EPYC).", "HSE06-D3(BJ) single point in our DFT code, with a search for lower electronic states (117 atoms): 12 s on one H200.", "ωB97M-V single point in our DFT code, with a search for lower electronic states (117 atoms): 25 s on one H200.", "rev-vdW-DF2 single points on 4 structures in our DFT code, with a search for lower electronic states (127 atoms): 183 s on 16 vCPUs (AMD EPYC).", "RPBE single points on 4 structures in our DFT code, with a search for lower electronic states (127 atoms): 302 s on 16 vCPUs (Intel Xeon).", "HSE06-D3(BJ) single points on 4 structures in our DFT code, with a search for lower electronic states (127 atoms): 62 s on one H100.", "ωB97M-V single points on 4 structures in our DFT code, with a search for lower electronic states (127 atoms): 123 s on one H100.", "r²SCAN+rVV10 force constants by finite differences in our DFT code, 5 runs (117 to 127 atoms): 422 to 2,181 s each on 16 vCPUs (AMD EPYC, Intel Xeon).", "r²SCAN+rVV10 force constants by finite differences in our DFT code, 2 runs (10 atoms): 386 to 772 s each on 8 vCPUs (Intel Xeon)."]}